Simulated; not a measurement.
{"formula": "Pt3B", "space_group": "Imm2", "property": "surface energy and work function", "of": {"face": "(0 0 1)", "terminations": ["3 Pt, with B at 0.77 Å beneath it as cut", "B, with 3 Pt at 0.77 Å beneath it as cut"]}, "method": {"name": "r²SCAN on a slab", "program": "dft", "known_error": "In our r²SCAN tests, work functions were 0.2 eV too low on average and up to 0.7 (37 faces of 16 crystals), and five elements' mean surface energies within 21% of measurement; compounds' are untested."}, "notes": ["The surface stress is rough: in our test on one face of a metal, it went from 0.8 to 1.9 N/m with the mesh and the thickness.", "The cut breaks 35.7 Pt–Pt (2.80 to 3.00 Å) and 8.9 Pt–B (2.17 Å) bonds per nm², for the two new faces together.", "The slab's two sides differ, so its energy and stress are their means, and any pair of numbers is in the order of the terminations.", "The slab is bare and stoichiometric. A learned potential (PET-OMat) chose its cut and starting positions, from which r²SCAN relaxed it, with its middle held. A reconstruction may have been missed, and no other thickness was tried.", "The values leave out spin–orbit coupling."], "structure": {"cell": {"a": 2.819, "b": 7.943, "c": 4.822}, "sites": [["Pt", "2a", 0, 0, 0], ["Pt", "4d", 0, 0.1813, 0.4976], ["B", "2b", 0, 0.5, 0.1576]], "relaxed_in": "r²SCAN", "starting_structure": "a calculated one from the Alexandria database", "slab": {"atoms": 28, "thickness_A": 16.9, "surface_cell": {"a": 2.82, "b": 7.94, "gamma": 90.0}}}, "values": {"mean_surface_energy_J_per_m2": 1.38, "work_function_eV": [5.65, 5.5], "mean_tensile_surface_stress_averaged_over_directions_N_per_m": 3.8, "outer_atoms_move_out_from_slab_middle_A": [{"Pt": -0.06}, {"B": -0.45}]}, "ground_state": {"method": "r²SCAN", "program": "dft", "energy_above_hull_meV_per_atom": 60, "magnetic_order": "none"}, "notes_on_the_results": {"notes": ["The remaining notes are on the crystal's structure and ground state.", "The crystal lies 60 meV per atom above another structure of this formula, one built by analogy with a form of Be₃B, in space group P222_1."]}, "run_times": {"this_property": ["The learned potential PET-OMat, first guess at the structure, which DFT may not use (4 atoms): 5 s on 4 vCPUs (AMD EPYC).", "The learned potential PET-OMat, screening and relaxations of candidate slabs, 3 runs (at most 112 atoms): from 39 s (1 face) to 2.9 min (13 faces) on 16 vCPUs, summing to 4.3 min.", "r²SCAN relaxation in a fixed cell, 4 runs (cell with vacuum): from 30 s (28 atoms, 65 k-points, 5 steps) to 2.1 min (16 atoms, 104 k-points, 14 steps) on 16 vCPUs (Intel Xeon), summing to 4.2 min.", "r²SCAN single point, 5 runs: from 31 s (8 atoms, 2,040 k-points) to 68 s (32 atoms, 120 k-points, cell with vacuum) on 16 vCPUs (Intel Xeon), summing to 3.5 min.", "r²SCAN single point, 3 runs (4 atoms): from 1.7 min (3,780 k-points) to 2.2 min (3,840 k-points) on 4 vCPUs (Intel Xeon), summing to 5.8 min.", "Together these used 3.6 vCPU-hours.", "These runs were for 4 cuts of its faces together."]}}